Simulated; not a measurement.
{"what": "The passage of one H₂ molecule from the gas through monolayer h-BN with a single B vacancy.", "series": ["Gases through monolayer h-BN with a single B vacancy (the gas changes)", "H₂ through openings in monolayer h-BN (the opening changes)"], "method": "Plane-wave PAW DFT in VASP 6.6.1, with Gaussian smearing of 0.01 eV, and a correction of the energy for the cell's dipole. Structures, and every value that names no other method, are from r²SCAN+rVV10 on Γ alone, at its own lattice constant. Structures, paths and vibrations are on quicker settings (450 eV, coarser grids and softer datasets), and the values under energies are single points at 500 eV. At each minimum and top the next lower total moment was tried too. So was the next higher, if the free guest and the empty sheet have that much, if moments were opposed, or if the gap for turning a spin was under 1.2 eV. Where a low-lying state had two or more unpaired electrons on separate atoms, one start with those opposed was tried as well. The values of HSE06+D3(BJ), rev-vdW-DF2, RPBE+D3(0) are single points at those structures, from r²SCAN+rVV10's lowest spin state and any of another total within 0.4 eV, and not their own minima or saddles. D3 is added by the library dftd3, with no three-body term. The periodic cell is neutral, with one guest, and the sheet free-standing, with no substrate or field. Spin is collinear, with no spin–orbit coupling. Energies are static, with no zero-point or thermal terms, except where they say so.", "search": "The learned potential PET-MAD-S 1.6 proposed the structures. It relaxed the gas from 36 random places and turns within the sheet, each at a fixed height and within 1.9 Å of the defect's middle, and from ten above it. From 0 of the lowest of those in which the gas and the sheet stayed whole, it pulled the gas out to both sides, which gave no whole way through. For its well, r²SCAN+rVV10 also relaxed the gas from just over that middle, in two turns. Minima were relaxed in r²SCAN+rVV10 with every atom free and the cell fixed. No way was tried on which the gas comes out in pieces or changes atoms with the sheet, and reactions weren't searched for, so a lower route or minimum may exist.", "lab_check": "This kind missed four of its five marks against measurements, in r²SCAN+rVV10, one of them only for want of two rates. The barriers out of bilayer silica's cage for Ar, Kr and Xe are 1% under, 11% over and 22% over those that we infer from release temperatures on Ru (Zhong et al., Adv. Funct. Mater. 29, 1806583), so their rise from Ar to Xe is 57% too steep. Ten wells on graphene are 19% deeper in all than values scaled from graphite's, and neon's twice as deep. Three wells' heights are within 4%. Of twelve measured limits on rates through perfect sheets, ten are met, and for two we have no rate. We found no measured barrier for a known vacancy, boundary or hole, so those are unchecked.", "known_errors": "The search can miss a lower path or minimum. Eight random cases were searched again, harder and from another seed: seven gave the same within 2 meV, and one a top 16% higher. In cells 1.8 times as large, three cases on graphene and h-BN had tops and wells within 7%. The other functionals are at the main one's lattice constant, so part of their spread is strain. In graphene and h-BN, RPBE gains about 0.8 eV for each Å by which the sheet's bonds lengthen in all, which can be most of a low barrier, and rev-vdW-DF2 a third of that. On the chalcogenides that turns the relaxations' noise into up to 0.01 eV, or all of helium's well. ", "definitions": "Energies count from the free, relaxed gas and the empty sheet, unless they say otherwise. The path runs from above the sheet to below it. A height is that of the gas's centre of mass over the sheet's middle plane, as that lies about the opening. A well is a minimum in which the gas is whole, and none of its atoms lies within 1.2 times their covalent radii's sum of one of the sheet's. A minimum that fails that test counts as bonded, but for a noble gas's. The energy that is simply called the well's is that of the lowest before the path's first hump, or where the faces are alike, of any deeper one after its last, whose mirror image would come first. One within the opening is any between the first and last humps, and can lie outside the sheet. The contacts are the shortest, and the tightest for the atoms' covalent radii, and needn't be whole shells. An element's widening is the mean move, away from the gas and within the sheet's plane, of its atom that is nearest to the gas and any up to 0.3 Å further. A tilt is the angle of the molecule's axis from the upward normal.", "empty_sheet": {"cell": "N36B35", "lattice_constant_A": 2.498, "faces_are_alike": true, "widest_straight_channel_radius_to_the_nuclei_A": 1.55, "buckling_A": 0.58, "cell_moment_muB": {"r²SCAN+rVV10": 1.0, "HSE06+D3(BJ)": 1.0, "rev-vdW-DF2": 1.0, "RPBE+D3(0)": 1.0}, "largest_opposed_moments_in_the_atoms'_spheres_muB": {"r²SCAN+rVV10": [0.61, -0.55], "HSE06+D3(BJ)": [0.62, -0.57], "rev-vdW-DF2": [0.52, -0.38], "RPBE+D3(0)": [0.53, -0.42]}, "gap_between_the_cells_levels_at_Γ_eV": {"r²SCAN+rVV10": 1.27, "HSE06+D3(BJ)": 2.17}, "about": "It was relaxed from the lowest form that an earlier search, in our DFT code, had found from starts near the plain cut. One whose atoms have hopped to other sites could be lower.", "largest_move_as_the_opening_relaxed_A": 0.33}, "free_gas": {"bonds_A": ["H–H 0.742"], "moment_muB": 0}, "outcome": "There is no barrier to give, as the learned potential found no way on which the gas came through whole and left the sheet's atoms in their places. DFT didn't test that. The search met a minimum in which the gas has broken, 5.29 eV under the free gas in r²SCAN+rVV10, which includes any change in the sheet's own form. The barrier to that wasn't calculated.", "energies": {"well_over_the_free_gas_eV": {"r²SCAN+rVV10": -0.057, "HSE06+D3(BJ)": -0.062, "rev-vdW-DF2": -0.068, "RPBE+D3(0)": -0.086}, "bonded_minimum_over_the_free_gas_eV": {"r²SCAN+rVV10": -5.29, "HSE06+D3(BJ)": -5.63, "rev-vdW-DF2": -5.22, "RPBE+D3(0)": -5.14}}, "agreement": {"well_over_the_free_gas": "The 4 functionals span 0.029 eV (51% of r²SCAN+rVV10's value), and agree on the sign."}, "well": {"height_A": 2.77, "from_the_axis_A": 0.71, "tilt_degrees": 33, "own_bonds_A": ["H–H 0.745"], "closest_contacts_A": ["H to N 2.97", "H to N 3.01", "H to N 3.02", "H to B 3.25", "H to B 3.32", "H to B 3.47"], "bader_charge_e": 0.0, "largest_move_of_a_sheet_atom_A": 0.16, "cell_moment_muB": {"r²SCAN+rVV10": 1.0, "HSE06+D3(BJ)": 1.0, "rev-vdW-DF2": 1.0, "RPBE+D3(0)": 1.0}, "largest_opposed_moments_in_the_atoms'_spheres_muB": {"r²SCAN+rVV10": [0.61, -0.54], "HSE06+D3(BJ)": [0.62, -0.57], "rev-vdW-DF2": [0.52, -0.38], "RPBE+D3(0)": [0.53, -0.42]}, "gap_between_the_cells_levels_at_Γ_eV": {"r²SCAN+rVV10": 1.27, "HSE06+D3(BJ)": 2.17}}, "bonded_minimum": {"height_A": 0.0, "from_the_axis_A": 0.29, "tilt_degrees": 33, "own_bonds_A": ["H–H 1.832"], "closest_contacts_A": ["H to N 1.01", "H to N 1.01"], "bader_charge_e": 0.93, "largest_move_of_a_sheet_atom_A": 0.27, "cell_moment_muB": {"r²SCAN+rVV10": 1.0, "HSE06+D3(BJ)": 1.0, "rev-vdW-DF2": 1.0, "RPBE+D3(0)": 1.0}, "gap_between_the_cells_levels_at_Γ_eV": {"r²SCAN+rVV10": 1.39, "HSE06+D3(BJ)": 2.3}}, "structures": {"about": "Cartesian positions in Å, from r²SCAN+rVV10, of the guest and then of 24 of the sheet's atoms about its way.", "cell": [[14.99, 0.0, 0.0], [-7.495, 12.982, 0.0], [0.0, 0.0, 14.0]], "empty": ["N 1.34 -0.77 -0.01", "B -1.26 2.15 0.11", "N 0.02 1.58 0.28", "N -1.25 3.61 0.11", "B 1.22 -2.18 0.00", "N 2.49 -2.88 0.02", "B 2.49 0.03 -0.01", "N 3.75 -0.72 -0.02", "B 1.28 2.18 0.11", "N 2.52 1.46 0.01", "N 1.26 3.63 0.10", "B 3.74 -2.16 0.00", "B 3.76 2.18 -0.01", "N -3.75 -0.73 -0.11", "B -2.50 -4.34 -0.05", "B -3.75 -2.17 -0.10", "N -2.51 -2.90 -0.10", "B -2.50 0.01 -0.12", "N -1.36 -0.81 -0.30", "B -3.75 2.16 0.00", "N -2.50 1.44 -0.01", "B 0.00 -4.34 0.01", "B -1.25 -2.20 -0.12", "N -0.01 -2.91 -0.02"], "well": ["H -0.25 -0.88 3.04", "H -0.20 -0.47 2.41", "N 1.34 -0.77 -0.16", "B -1.26 2.15 0.09", "N 0.02 1.58 0.28", "N -1.25 3.61 0.11", "B 1.22 -2.17 -0.06", "N 2.49 -2.88 -0.03", "B 2.49 0.03 -0.06", "N 3.74 -0.72 -0.06", "B 1.28 2.18 0.12", "N 2.51 1.46 0.01", "N 1.26 3.63 0.12", "B 3.74 -2.16 -0.04", "B 3.76 2.17 0.01", "N -3.75 -0.73 -0.13", "B -2.50 -4.34 -0.02", "B -3.75 -2.17 -0.10", "N -2.51 -2.90 -0.09", "B -2.50 0.01 -0.15", "N -1.36 -0.81 -0.34", "B -3.74 2.16 -0.02", "N -2.50 1.44 -0.03", "B 0.00 -4.34 0.02", "B -1.25 -2.20 -0.14", "N -0.01 -2.91 -0.03"], "bonded_minimum": ["H 0.00 0.57 0.77", "H -0.50 -0.29 -0.77", "N 1.39 -0.80 -0.02", "B -1.25 2.18 0.20", "N -0.01 1.55 0.51", "N -1.25 3.62 0.09", "B 1.23 -2.19 -0.15", "N 2.50 -2.90 -0.10", "B 2.52 0.03 0.14", "N 3.76 -0.72 0.10", "B 1.25 2.20 0.34", "N 2.50 1.46 0.28", "N 1.25 3.63 0.19", "B 3.75 -2.16 0.00", "B 3.75 2.17 0.21", "N -3.76 -0.73 -0.10", "B -2.51 -4.34 -0.12", "B -3.76 -2.17 -0.12", "N -2.52 -2.90 -0.19", "B -2.51 0.00 -0.20", "N -1.34 -0.77 -0.51", "B -3.74 2.16 -0.01", "N -2.48 1.43 -0.01", "B -0.01 -4.34 -0.20", "B -1.28 -2.18 -0.34", "N -0.01 -2.89 -0.28"]}, "run_times": ["r²SCAN+rVV10 relaxations of the perfect sheet's unit in VASP, at eight lattice constants (2 atoms): 412 s on 8 vCPUs (AMD EPYC).", "r²SCAN+rVV10 relaxation in VASP, with any trials of other spin states, 5 runs (71 to 73 atoms): 2,020 to 11,113 s each on 16 vCPUs (AMD EPYC).", "r²SCAN+rVV10 relaxation in VASP, with any trials of other spin states (2 atoms): 126 s on 8 vCPUs (AMD EPYC).", "a search for resting places and paths, by the learned potential PET-MAD-S 1.6 (73 atoms): 176 s on 8 vCPUs (AMD EPYC).", "single points in VASP, with any trials of other spin states, by r²SCAN+rVV10, rev-vdW-DF2, RPBE+D3(0), 3 runs (71 to 73 atoms): 970 to 2,562 s each on 16 vCPUs (AMD EPYC).", "single points in VASP, with any trials of other spin states, by r²SCAN+rVV10, HSE06+D3(BJ), 3 runs (71 to 73 atoms): 545 to 929 s each on 32 vCPUs (AMD EPYC).", "the guest's vibrations by finite differences, in r²SCAN+rVV10, in VASP (2 atoms): 444 s on 8 vCPUs (Intel Xeon).", "single points in VASP, with any trials of other spin states, by r²SCAN+rVV10, rev-vdW-DF2, RPBE+D3(0) (2 atoms): 171 s on 8 vCPUs (AMD EPYC).", "single points in VASP, with any trials of other spin states, by r²SCAN+rVV10, HSE06+D3(BJ) (2 atoms): 130 s on 8 vCPUs (AMD EPYC).", "single points in VASP, with any trials of other spin states, by r²SCAN+rVV10 (2 atoms): 59 s on 8 vCPUs (Intel Xeon)."]}